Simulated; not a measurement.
{"series": "A free film of polar orthorhombic (Pca2₁) ZrO2 with (011) faces, 8 layers of cations thick, at its crystal's own lattice, with 1 × (H2O taken up) on each face of the cell", "what_changes": "what cancels the polarisation's bound charge", "about": "These values are gathered from the members' own records, and the series may have further members that aren't given here. A pair of members is compared in the methods that have both. The methods disagree on it if two put it in opposite orders, each by more than any stated margin, and it's otherwise too close to tell if one is within that margin. Signs are counted likewise. A percentage is null where the mean size is within the margin. Agreement between methods doesn't show that they're right.", "quantities": [{"quantity": "the film's energy over the compound's usual crystal, against free H2O at 0 K, in meV per cation", "methods_and_checks": [{"for": ["nothing"], "about": "Single points, in VASP unless another code is named, on r²SCAN+rVV10 structures that the learned potential PET-MAD searched, at 0 K with static nuclei. One-shot HSE06 is HSE06's energy and levels on r²SCAN+rVV10's orbitals, without self-consistency. r²SCAN+rVV10's adsorption energies of water, with no vibrations, against 10 heats measured on oxides' powders: 39% off on average (our mark is 25%), and 10 are too large in size; the changes between them are 59% off (mark 50%), and 26 of 33 go the right way. This missed our marks. r²SCAN+rVV10's adsorption energies of water and ammonia, with no vibrations, against 6 from thermal desorption off single faces of TiO2 and MgO: 24% off on average (our mark is 25%), and 5 are too large in size; the changes between them are 40% off (mark 50%), and 6 of 6 go the right way. This met our marks. r²SCAN+rVV10's surface energies with water, against 7 measured on powders: 62% off on average (our mark is 25%), and 0 are too large in size; the changes between them are 92% off (mark 50%), and 13 of 17 go the right way. This missed our marks. A search with twice the effort, from another seed, found a lower form, by over 0.02 J/m², in 3 of 34 films with an ending or moved ions that keep their phase. The largest gain was 0.09 J/m², or 8% of their mean surface energy. The records give the forms so found, but a film with no such start may have missed as much."}, {"for": ["1 × (H⁺ taken off on the polarisation's positive face and H⁺ added on its negative one)"], "about": "Single points, in VASP unless another code is named, on r²SCAN+rVV10 structures that the learned potential PET-MAD searched, at 0 K with static nuclei. One-shot HSE06 is HSE06's energy and levels on r²SCAN+rVV10's orbitals, without self-consistency. It hasn't been checked against measurements. A search with twice the effort, from another seed, found a lower form, by over 0.02 J/m², in 3 of 34 films with an ending or moved ions that keep their phase. The largest gain was 0.09 J/m², or 8% of their mean surface energy. The records give the forms so found, but a film with no such start may have missed as much."}], "members": [{"member": "nothing", "note": "A film that we count as having left this phase is 0.13 J/m² lower in r²SCAN+rVV10. Its faces have over 11 μC/cm² of uncancelled charge. Any faces with which it leaves its phase are passed over, so its faces needn't be those that it has at other thicknesses. The bare film that its change counts from is only metastable, 0.37 J/m² over one that has left the phase, in r²SCAN+rVV10.", "r²SCAN+rVV10": 362.5, "r²SCAN": 320.7, "PBEsol": 301.4, "LDA": 314.1, "one-shot HSE06": 309.3}, {"member": "1 × (H⁺ taken off on the polarisation's positive face and H⁺ added on its negative one)", "note": "The bare film that its change counts from is only metastable, 0.37 J/m² over one that has left the phase, in r²SCAN+rVV10.", "r²SCAN+rVV10": 326.3, "r²SCAN": 287.2, "PBEsol": 265.8, "LDA": 276.8, "one-shot HSE06": 283.3}], "agreement": {"margin": 3.0, "all methods": {"on_each_member's_sign": {"agree": 2, "disagree": 0}, "on_each_pair's_order": {"agree": 1, "disagree": 0}}, "r²SCAN against r²SCAN+rVV10": {"on_each_member's_sign": {"agree": 2, "disagree": 0}, "on_each_pair's_order": {"agree": 1, "disagree": 0}, "mean_difference": -40.5, "mean_absolute_difference_as_percent_of_the_mean_size": 11.7, "mean_absolute_difference_in_changes_between_members_as_percent_of_their_mean_size": 7.5}, "PBEsol against r²SCAN+rVV10": {"on_each_member's_sign": {"agree": 2, "disagree": 0}, "on_each_pair's_order": {"agree": 1, "disagree": 0}, "mean_difference": -60.8, "mean_absolute_difference_as_percent_of_the_mean_size": 17.7, "mean_absolute_difference_in_changes_between_members_as_percent_of_their_mean_size": 1.7}, "LDA against r²SCAN+rVV10": {"on_each_member's_sign": {"agree": 2, "disagree": 0}, "on_each_pair's_order": {"agree": 1, "disagree": 0}, "mean_difference": -48.9, "mean_absolute_difference_as_percent_of_the_mean_size": 14.2, "mean_absolute_difference_in_changes_between_members_as_percent_of_their_mean_size": 3.0}, "one-shot HSE06 against r²SCAN+rVV10": {"on_each_member's_sign": {"agree": 2, "disagree": 0}, "on_each_pair's_order": {"agree": 1, "disagree": 0}, "mean_difference": -48.1, "mean_absolute_difference_as_percent_of_the_mean_size": 14.0, "mean_absolute_difference_in_changes_between_members_as_percent_of_their_mean_size": 28.2}}}, {"quantity": "the film's gap, in eV", "methods_and_checks": ["Single points, in VASP unless another code is named, on r²SCAN+rVV10 structures that the learned potential PET-MAD searched, at 0 K with static nuclei. One-shot HSE06 is HSE06's energy and levels on r²SCAN+rVV10's orbitals, without self-consistency. The crystals' ionisation energies in HSE06, one-shot or self-consistent, against 9 from photoemission on oxides and GaN: 7% off on average (our mark is 10%), and 3 are too large in size; the changes between them are 71% off (mark 50%), and 24 of 27 go the right way. This missed our marks. A search with twice the effort, from another seed, found a lower form, by over 0.02 J/m², in 3 of 34 films with an ending or moved ions that keep their phase. The largest gain was 0.09 J/m², or 8% of their mean surface energy. The records give the forms so found, but a film with no such start may have missed as much. With hydrogen on the faces, the levels depend on which of several nearly tied arrangements is lowest. In 33 of our first 94 watered films with several forms, those within 0.1 eV of each other differed by over 0.5 eV in the vacuum's step, and by up to 1.9 eV, or 30% of an ionisation energy. One-shot gaps are wider than self-consistent ones by 10% in TiO2, 32% in CeO2, and within 5% of them in our other compounds that had both."], "members": [{"member": "nothing", "note": "A film that we count as having left this phase is 0.13 J/m² lower in r²SCAN+rVV10. Its faces have over 11 μC/cm² of uncancelled charge. Any faces with which it leaves its phase are passed over, so its faces needn't be those that it has at other thicknesses. The bare film that its change counts from is only metastable, 0.37 J/m² over one that has left the phase, in r²SCAN+rVV10.", "r²SCAN+rVV10": 3.22, "one-shot HSE06": 4.46}, {"member": "1 × (H⁺ taken off on the polarisation's positive face and H⁺ added on its negative one)", "note": "The bare film that its change counts from is only metastable, 0.37 J/m² over one that has left the phase, in r²SCAN+rVV10.", "r²SCAN+rVV10": 4.03, "one-shot HSE06": 5.24}], "agreement": {"margin": 0.05, "one-shot HSE06 against r²SCAN+rVV10": {"on_each_member's_sign": {"agree": 2, "disagree": 0}, "on_each_pair's_order": {"agree": 1, "disagree": 0}, "mean_difference": 1.22, "mean_absolute_difference_as_percent_of_the_mean_size": 33.8, "mean_absolute_difference_in_changes_between_members_as_percent_of_their_mean_size": 3.7}}}, {"quantity": "the vacuum's level beside the polarisation's negative face, over that beside its positive one, in eV", "methods_and_checks": ["Single points, in VASP unless another code is named, on r²SCAN+rVV10 structures that the learned potential PET-MAD searched, at 0 K with static nuclei. One-shot HSE06 is HSE06's energy and levels on r²SCAN+rVV10's orbitals, without self-consistency. It hasn't been checked against measurements. A search with twice the effort, from another seed, found a lower form, by over 0.02 J/m², in 3 of 34 films with an ending or moved ions that keep their phase. The largest gain was 0.09 J/m², or 8% of their mean surface energy. The records give the forms so found, but a film with no such start may have missed as much. With hydrogen on the faces, the levels depend on which of several nearly tied arrangements is lowest. In 33 of our first 94 watered films with several forms, those within 0.1 eV of each other differed by over 0.5 eV in the vacuum's step, and by up to 1.9 eV, or 30% of an ionisation energy."], "members": [{"member": "nothing", "note": "A film that we count as having left this phase is 0.13 J/m² lower in r²SCAN+rVV10. Its faces have over 11 μC/cm² of uncancelled charge. Any faces with which it leaves its phase are passed over, so its faces needn't be those that it has at other thicknesses. The bare film that its change counts from is only metastable, 0.37 J/m² over one that has left the phase, in r²SCAN+rVV10.", "r²SCAN+rVV10": 1.92, "r²SCAN": 1.92, "PBEsol": 1.75, "LDA": 1.77}, {"member": "1 × (H⁺ taken off on the polarisation's positive face and H⁺ added on its negative one)", "note": "The bare film that its change counts from is only metastable, 0.37 J/m² over one that has left the phase, in r²SCAN+rVV10.", "r²SCAN+rVV10": -0.12, "r²SCAN": -0.12, "PBEsol": -0.04, "LDA": -0.02}], "agreement": {"margin": 0.05, "all methods": {"on_each_member's_sign": {"agree": 1, "disagree": 0, "too_close_to_tell": 1}, "on_each_pair's_order": {"agree": 1, "disagree": 0}}, "r²SCAN against r²SCAN+rVV10": {"on_each_member's_sign": {"agree": 2, "disagree": 0}, "on_each_pair's_order": {"agree": 1, "disagree": 0}, "mean_difference": 0.0, "mean_absolute_difference_as_percent_of_the_mean_size": 0.0, "mean_absolute_difference_in_changes_between_members_as_percent_of_their_mean_size": 0.0}, "PBEsol against r²SCAN+rVV10": {"on_each_member's_sign": {"agree": 1, "disagree": 0, "too_close_to_tell": 1}, "on_each_pair's_order": {"agree": 1, "disagree": 0}, "mean_difference": -0.045, "mean_absolute_difference_as_percent_of_the_mean_size": 12.3, "mean_absolute_difference_in_changes_between_members_as_percent_of_their_mean_size": 12.3}, "LDA against r²SCAN+rVV10": {"on_each_member's_sign": {"agree": 1, "disagree": 0, "too_close_to_tell": 1}, "on_each_pair's_order": {"agree": 1, "disagree": 0}, "mean_difference": -0.025, "mean_absolute_difference_as_percent_of_the_mean_size": 12.3, "mean_absolute_difference_in_changes_between_members_as_percent_of_their_mean_size": 12.3}}}, {"quantity": "the polar shift in the film's middle, as a percentage of the crystal's", "methods_and_checks": ["Single points, in VASP unless another code is named, on r²SCAN+rVV10 structures that the learned potential PET-MAD searched, at 0 K with static nuclei. One-shot HSE06 is HSE06's energy and levels on r²SCAN+rVV10's orbitals, without self-consistency. It hasn't been checked against measurements. A search with twice the effort, from another seed, found a lower form, by over 0.02 J/m², in 3 of 34 films with an ending or moved ions that keep their phase. The largest gain was 0.09 J/m², or 8% of their mean surface energy. The records give the forms so found, but a film with no such start may have missed as much. With hydrogen on the faces, the levels depend on which of several nearly tied arrangements is lowest. In 33 of our first 94 watered films with several forms, those within 0.1 eV of each other differed by over 0.5 eV in the vacuum's step, and by up to 1.9 eV, or 30% of an ionisation energy."], "members": [{"member": "nothing", "note": "A film that we count as having left this phase is 0.13 J/m² lower in r²SCAN+rVV10. Its faces have over 11 μC/cm² of uncancelled charge. Any faces with which it leaves its phase are passed over, so its faces needn't be those that it has at other thicknesses. The bare film that its change counts from is only metastable, 0.37 J/m² over one that has left the phase, in r²SCAN+rVV10.", "r²SCAN+rVV10": 61.0}, {"member": "1 × (H⁺ taken off on the polarisation's positive face and H⁺ added on its negative one)", "note": "The bare film that its change counts from is only metastable, 0.37 J/m² over one that has left the phase, in r²SCAN+rVV10.", "r²SCAN+rVV10": 107.0}]}]}